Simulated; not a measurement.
{"formula": "Cs6ZnBr8", "space_group": "R-3", "property": "spin–orbit splittings at the band edges", "method": {"name": "r²SCAN with spin–orbit coupling", "program": "dft", "known_error": "In our tests on 11 semiconductors with no atom heavier than tellurium, r²SCAN's split-off energies were typically 5% under the measured ones (in Carrier and Wei, arXiv:cond-mat/0403409), while its gaps are usually too narrow, and its spin splittings have had only one test against measurement (Sakano et al., arXiv:1205.3005)."}, "notes": ["The bands, and so the gap, were made self-consistent with spin–orbit coupling, with no atom moved.", "The crystal has an inversion, which with time reversal keeps every level twofold, so no band's spins are split.", "Coordinates of k are in the reciprocal axes of the conventional cell.", "The remaining notes are on the crystal's structure and ground state.", "The gap of a halide in r²SCAN+rVV10 is typically 25 to 35% too narrow, by our tests."], "structure": {"cell": {"a": 10.145, "c": 20.173}, "sites": [["Cs", "18f", 0.0238, 0.4143, 0.9155], ["Zn", "3a", 0, 0, 0], ["Br", "6c", 0, 0, 0.3514], ["Br", "18f", 0.0097, 0.2218, 0.0754]], "relaxed_in": "r²SCAN+rVV10", "starting_structure": "a guess, made by putting other elements into a known structure and scaling its cell"}, "values": {"r²SCAN_gap_without_the_coupling_eV": 4.15, "r²SCAN_gap_with_the_coupling_eV": 3.97, "valence_top_at": "zone-boundary point k = (0, 0, 1.5)", "conduction_bottom_at": "Γ", "valence_spin_splitting_meV": 0, "valence_spin_splitting_coefficient_α_eV_Å": 0, "conduction_spin_splitting_meV": 0, "conduction_spin_splitting_coefficient_α_eV_Å": 0}, "ground_state": {"method": "r²SCAN+rVV10", "program": "dft", "energy_above_hull_meV_per_atom": 91, "magnetic_order": "none"}, "notes_on_the_results": {"notes": ["Without the coupling, neither edge is a threefold level that lies clear of the other bands, so no split-off energy is given."]}, "run_times": {"this_property": ["r²SCAN single point, 2 runs (15 atoms): 14 s (3×3×3 k-mesh) and 21 s (81 k-points) on 4 vCPUs (Intel Xeon).", "r²SCAN single point with band energies (15 atoms, 3×3×3 k-mesh, bands at 29 k-points): 10 s on 16 vCPUs (Intel Xeon).", "r²SCAN single point with band energies (15 atoms, 3×3×3 k-mesh, bands at 10 k-points): 29 s on 4 vCPUs (Intel Xeon).", "r²SCAN+SOC single point with band energies (15 atoms, 3×3×3 k-mesh, with a search for the band edges over many further k-points): 16 s on 16 vCPUs (Intel Xeon).", "Together these used 11 vCPU-minutes."]}}